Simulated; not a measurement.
{"formula": "Mn3RhN", "space_group": "Pm-3m", "property": "a calculation that gave no result", "of": {"calculation": "a search for hops corrected by DFT", "settings": {"ion": "N", "by": "interstitial", "directions": 1}}, "method": {"name": "a search for hops corrected by DFT, for the crystal as relaxed in r²SCAN", "program": "UPET 0.3.1, and the DFT code"}, "notes": ["The remaining notes are on the crystal's structure and ground state.", "r²SCAN can give a metal moments that are too large, or that the real one lacks, and can choose the wrong order.", "r²SCAN's large moments on Mn made several metals' volumes over 5% too large in our tests."], "caution": "The crystal's structure or ground state is in some doubt; see the notes after the results.", "structure": {"cell": {"a": 3.927}, "sites": [["Mn", "3c", 0, 0.5, 0.5], ["Rh", "1a", 0, 0, 0], ["N", "1b", 0.5, 0.5, 0.5]], "relaxed_in": "r²SCAN", "starting_structure": "a measured one from the Crystallography Open Database"}, "ground_state": {"method": "r²SCAN", "program": "dft", "energy_above_hull_meV_per_atom": 0, "magnetic_order": "antiferromagnetic"}, "notes_on_the_results": {"notes": ["No barrier is given for interstitial N, since DFT didn't settle the saddle in 10 steps from the learned potential's structure. The search ran in the learned potential PET-OMat, in a supercell of 80 atoms that repeats every 11.1 Å, with the crystal's lattice held. The interstitial is neutral, since the crystal is a metal. As the potential relaxes it, without DFT, the interstitial is at (0.00, 0.00, 0.50), with 4 Mn at 1.94 Å and 2 Rh at 2.10 Å. Energies are counted from the interstitial's lowest form, and the potential's values, with the same correction for the cell's size, are in brackets. Those values, all of the potential's other figures below and the lengths of the hops come from structures that the potential relaxed and DFT didn't. The hop calculated in r²SCAN is one of 2.77 Å along ⟨110⟩, with its saddle at 2.36 eV (1.66). DFT's steps broke off before they had settled the saddle at 2.36 eV, so that energy is only the last step's, and is no result. The potential's own energies, on structures that it relaxed and DFT didn't, give 1.66 eV. Taken as they stand, DFT's give a path in all three directions at 2.36 eV, which includes −0.06 eV for the cell's size, from structures that the potential relaxed and DFT didn't. That figure comes from a run that broke down, so it is no result. In the supercell the potential has 1.72 eV for the saddle that limits its own easiest path, and on the same structures, with no atom moved, a second potential, MACE-MPA-0, has 1.68 eV.", "The remaining notes are on the crystal's structure and ground state.", "Learned potentials relaxed some other structures of this formula and put them higher, and DFT didn't calculate them, so one may still be lower.", "In its magnetic order, a distortion strains the crystal by up to 1.2% and shifts atoms by up to 0.06 Å, which is averaged out in the structure that is given."]}, "run_times": {"this_calculation": ["The learned potential PET-OMat, relaxations and nudged elastic bands for an interstitial's hops, then single points of the smaller cell in MACE-MPA-0 (81 atoms, at least 4 paths, minima and saddles relaxed again with 321 atoms): 16 min on 16 vCPUs (AMD EPYC).", "The learned potential PET-OMat, finite-difference Hessian to precondition DFT's steps, 2 runs (81 atoms): 71 to 72 s each on 4 vCPUs (AMD EPYC).", "r²SCAN single point, 14 runs (81 atoms, 4×4×4 k-mesh, spin-polarised): 83 s to 6.5 min each on 16 vCPUs (AMD EPYC), summing to 66 min.", "Together these used 22 vCPU-hours."]}}